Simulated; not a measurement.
{"formula": "Mg2Co3", "space_group": "C2/m", "property": "electric field gradients and quadrupole couplings", "method": {"name": "r²SCAN", "program": "dft", "known_error": "In our tests on 74 crystals, none a known magnet or with a U, 83 quadrupole couplings lay typically 10% from the measured ones, but small ones can be far off, and in four salts with nearly degenerate d orbitals Fe's Mössbauer splittings were mostly 1.6 to 3 times too large."}, "notes": ["The gradients are for atoms at rest. Vzz is the tensor's principal value of largest size. A coupling is the size of eQVzz/h, for the isotope's tabulated quadrupole moment Q (Stone, IAEA, INDC(NDS)-0833, 2021). A site's number counts its element's sites in the structure's order.", "The gradients are those of the magnetic state, whose order, uneven filling of the orbitals or slight distortion can give a site a gradient or an asymmetry that the structure's symmetry forbids. Where it makes a site's atoms differ, the largest is given. An NQR line leaves out the hyperfine field of that order, which would split it.", "The remaining notes are on the crystal's structure and ground state.", "r²SCAN puts the magnetic metals Cr, Fe and Co too low in energy beside many of their compounds, so one that has been made can seem unstable, most of all where that element is among its competing phases.", "r²SCAN can give a metal moments that are too large, or that the real one lacks, and can choose the wrong order."], "caution": "Some of these results are doubtful; see the notes after them.", "values": {"sites": {"Mg1": {"Vzz_1e21_V_per_m2": 1.55, "asymmetry": 0.75, "isotope": "25Mg", "quadrupole_coupling_size_MHz": 7.46, "highest_NQR_line_MHz": 2.06}, "Mg2": {"Vzz_1e21_V_per_m2": -0.54, "asymmetry": 0.03, "isotope": "25Mg", "quadrupole_coupling_size_MHz": 2.59, "highest_NQR_line_MHz": 0.776}, "Mg3": {"Vzz_1e21_V_per_m2": -0.15, "asymmetry": 0.86, "isotope": "25Mg", "quadrupole_coupling_size_MHz": 0.746, "highest_NQR_line_MHz": 0.202}, "Mg4": {"Vzz_1e21_V_per_m2": 1.25, "asymmetry": 0.2, "isotope": "25Mg", "quadrupole_coupling_size_MHz": 6.02, "highest_NQR_line_MHz": 1.79}, "Mg5": {"Vzz_1e21_V_per_m2": 0.43, "asymmetry": 0.34, "isotope": "25Mg", "quadrupole_coupling_size_MHz": 2.06, "highest_NQR_line_MHz": 0.604}, "Co1": {"Vzz_1e21_V_per_m2": 1.76, "asymmetry": 0.72, "Vzz_axis": "along b", "isotope": "59Co", "quadrupole_coupling_size_MHz": 17.8, "highest_NQR_line_MHz": 3.61}, "Co2": {"Vzz_1e21_V_per_m2": 1.74, "asymmetry": 0.95, "Vzz_axis": "at 77° to its shortest bond (to Co)", "isotope": "59Co", "quadrupole_coupling_size_MHz": 17.7, "highest_NQR_line_MHz": 3.42}, "Co3": {"Vzz_1e21_V_per_m2": -4.26, "asymmetry": 0.1, "Vzz_axis": "at 31° to its shortest bond (to Co)", "isotope": "59Co", "quadrupole_coupling_size_MHz": 43.2, "highest_NQR_line_MHz": 9.26}, "Co4": {"Vzz_1e21_V_per_m2": -5.37, "asymmetry": 0.12, "Vzz_axis": "at 32° to its shortest bond (to Co)", "isotope": "59Co", "quadrupole_coupling_size_MHz": 54.5, "highest_NQR_line_MHz": 11.7}, "Co5": {"Vzz_1e21_V_per_m2": 4.49, "asymmetry": 0.76, "Vzz_axis": "at 78° to its shortest bond (to Co)", "isotope": "59Co", "quadrupole_coupling_size_MHz": 45.6, "highest_NQR_line_MHz": 9.18}, "Co6": {"Vzz_1e21_V_per_m2": 2.01, "asymmetry": 0.46, "Vzz_axis": "at 63° to its shortest bond (to Co)", "isotope": "59Co", "quadrupole_coupling_size_MHz": 20.4, "highest_NQR_line_MHz": 4.28}}}, "structure": {"cell": {"a": 18.158, "b": 4.819, "c": 8.01, "beta": 99.62}, "sites": [["Mg", "4i", 0.0252, 0, 0.6794], ["Mg", "4i", 0.283, 0, 0.5815], ["Mg", "4i", 0.2883, 0, 0.9543], ["Mg", "4i", 0.4263, 0, 0.5232], ["Mg", "4i", 0.4475, 0, 0.1204], ["Co", "2a", 0, 0, 0], ["Co", "4i", 0.1336, 0, 0.4616], ["Co", "4i", 0.1339, 0, 0.956], ["Co", "4i", 0.2102, 0, 0.2347], ["Co", "8j", 0.096, 0.2573, 0.19], ["Co", "8j", 0.1694, 0.2535, 0.7232]], "relaxed_in": "r²SCAN", "starting_structure": "a guess, made by putting other elements into another crystal's structure, and relaxing or resizing it with learned potentials"}, "ground_state": {"method": "r²SCAN", "program": "dft", "energy_above_hull_meV_per_atom": 40, "magnetic_order": "ferromagnetic"}, "notes_on_the_results": {"notes": ["At Co6, a coarser mesh of k-points changes the gradient by 5%.", "By Löwdin's projections, Co3's d orbitals hold 7.85 electrons, and dxy + dx²−y² − (dxz + dyz)/2 − dz² is +0.06, with z along the axis of Vzz; Co4's d orbitals hold 7.83 electrons, and dxy + dx²−y² − (dxz + dyz)/2 − dz² is +0.03, with z along the axis of Vzz; Co5's d orbitals hold 7.88 electrons, and dxy + dx²−y² − (dxz + dyz)/2 − dz² is +0.05, with z along the axis of Vzz. These counts move charge from anions to cations, so they compare only between sites with like neighbours, and to about 0.03 electron. A positive imbalance makes Vzz more positive, but uneven p orbitals, which aren't counted, often outweigh it.", "At Mg1, Mg2, Mg3, Mg4 and Mg5, a coarser mesh of k-points may change the gradient by up to a quarter, or by 0.04 × 10²¹ V/m² where it is small.", "Where the asymmetry is near 1, Vzz's sign and axis say little."]}, "run_times": {"this_property": ["r²SCAN single point with electric field gradients, 2 runs (25 atoms, spin-polarised): 2.8 min (160 k-points) and 4.1 min (288 k-points) on 16 vCPUs (Intel Xeon).", "r²SCAN single point (25 atoms, 240 k-points, spin-polarised): 5.0 min on 16 vCPUs (Intel Xeon).", "Together these used 3.2 vCPU-hours."]}}